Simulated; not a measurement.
{"formula": "Pd6PtAu", "space_group": "C2/m", "property": "Mössbauer parameters", "of": {"nucleus": "197Au"}, "method": {"name": "r²SCAN", "program": "dft", "known_error": "Those of linear gold(I) were 11 to 38% too small, and those of square-planar gold(III) up to 1.9 mm/s off, most of all where the measured one is near zero. These runs use the DFT code's usual PAW data, as the ground state did."}, "notes": ["The hyperfine field rests on the calculated magnetic order, leaves out its orbital and dipolar parts, which can be as large, and isn't given as a value. It has hardly been tested at this nucleus, and may be several times off.", "Spin–orbit coupling is left out, which can move the gradients at and beside Pt and Au. In our tests it moved some heavy elements' by next to nothing, and Bi's in Bi₂Se₃ by over half.", "The gradients are those of the magnetic state, whose order, uneven filling of the orbitals or slight distortion can give a site a gradient or an asymmetry that the structure's symmetry forbids.", "The remaining notes are on the crystal's structure and ground state.", "The magnetic orders were compared without spin–orbit coupling, which is strong on Pt, and can change which is lowest."], "caution": "The crystal's structure or ground state is in some doubt; see the notes after the results.", "structure": {"cell": {"a": 8.822, "b": 3.936, "c": 7.873, "beta": 116.42}, "sites": [["Pd", "4i", 0.249, 0, 0.3723], ["Pd", "4i", 0.2494, 0, 0.8772], ["Pd", "4i", 0.4984, 0, 0.7546], ["Pt", "2a", 0, 0, 0], ["Au", "2c", 0, 0, 0.5]], "relaxed_in": "r²SCAN", "starting_structure": "a calculated one from the Alexandria database"}, "values": {"sites": {"Au": {"isomer_shift_mm_per_s": null, "quadrupole_splitting_mm_per_s": -0.13, "Vzz_1e21_V_per_m2": -1.26, "asymmetry": 0.06, "Vzz_axis": "at 45° to its shortest bond (to Pd)", "contact_hyperfine_field_T": null}}}, "ground_state": {"method": "r²SCAN", "program": "dft", "energy_above_hull_meV_per_atom": 8, "magnetic_order": "ferromagnetic"}, "notes_on_the_results": {"notes": ["The parameters are for atoms at rest. Velocities are for the γ ray of 77.3 keV. The splitting has the sign of eQVzz, for the ground level's tabulated quadrupole moment Q of +547 mb (Stone, IAEA, INDC(NDS)-0833, 2021).", "At Au the isomer shift comes out as +1.25 mm/s.", "At Au the calculation gives a contact hyperfine field of −23.5 T, counted as positive along the crystal's net spin moment.", "By Löwdin's projections in the DFT code, Au's d orbitals hold 9.70 electrons, and dxy + dx²−y² − (dxz + dyz)/2 − dz² is 0.00, with z along the axis of Vzz. These counts move charge from anions to cations, so they compare only between sites with like neighbours, and to about 0.03 electron. A positive imbalance makes Vzz more positive, but uneven p orbitals, which aren't counted, often outweigh it.", "The isomer shift is against a source in Pt, from the density at the nucleus by a straight line that is fitted to the measured shifts of 12 sites. It misses those by nearly a fifth of their range, so the shift isn't given as a value.", "The remaining notes are on the crystal's structure and ground state.", "DFT often gives a metal weak moments that the real one lacks, so this one's may not be real.", "Spin–orbit coupling takes the ground state's largest spin moment from 0.53 to 0.32 μB."]}, "run_times": {"this_property": ["r²SCAN single point with electric field gradients (8 atoms, 3,630 k-points, spin-polarised): 2.5 min on 16 vCPUs (Intel Xeon).", "r²SCAN single point with electric field gradients on a coarser k-mesh as a check (8 atoms, 1,728 k-points, spin-polarised): 95 s on 16 vCPUs (Intel Xeon).", "r²SCAN single point (8 atoms, 800 k-points, spin-polarised): 42 s on 16 vCPUs (AMD EPYC).", "Together these used 76 vCPU-minutes."]}}